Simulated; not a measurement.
{"material": "amorphous Al₀.₆Ta₀.₄O₁.₁₆N₀.₅ on Si", "family": "amorphous insulators on silicon, germanium and other cubic channels", "design": {"channel": "Si", "host": "Al", "guest": "Ta", "share": 0.4, "nitrogen": 0.3}, "what": "one cell of amorphous Al₀.₆Ta₀.₄O₁.₁₆N₀.₅", "formula": "Al26Ta17N21O50", "method": "Quenched from the melt with the learned potential PET-MAD, which also gave the vibrations, and relaxed with its cell in r²SCAN (our DFT code). The gap with vibrations is from one snapshot, so its difference from the gap at rest is noisy. A gap is at Γ. It passes over one filled level for every 20 anions, and up to as many empty ones that are spread over fewer than ten atoms. The optical permittivity is from r²SCAN in VASP.", "check_against_measurements": {"summary": "This method failed its check, against internal photoemission from one group on 12 channels and photoemission from seven groups on silicon. Between channels, a change in the insulator's conduction edge over the channel's valence edge was 0.68 eV off (root mean square), where 0.5 was allowed and predicting no change gives 0.70. A change of insulator was 0.69 eV off for electrons, against 0.64, and 0.87 for holes, against 0.92. Without silica, both were about twice as far off as predicting no change. Against internal photoemission, the conduction edges of insulators other than silica lay 0.5 eV too low on silicon, on average, and 0.5 eV too high on germanium. Barriers for holes were 0.7 eV too high on average, and Al₂O₃'s and HfO₂'s on silicon 0.9 to 2.3 eV too high. Nine of the alloy channels weren't compared, SiGe among them. The channel's gap, which the barrier for electrons subtracts, is unchecked, as are the density, the permittivity and the bonds.", "properties": {}}, "caveats": ["By our own rule, a cell is partly crystallised if its cations' strongest Bragg peak is over half a perfect crystal's. Glassy ones have 0.15 to 0.4 of it, and some lie between.", "The hybrid's gaps of these glasses can miss those of real films by about 2 eV either way. Silica's is 9.9 eV against a measured 8.9 (Afanas'ev and Stesmans, 2000)."], "quench_ps": 13.8, "partly_crystallised": false, "density_g_cm3": 5.284, "optical_permittivity_zz": 3.883, "gap_ev": {"r2scan": 3.186, "hse06": 4.065, "dielectric_dependent_pbe0": 4.881, "dielectric_dependent_pbe0_with_vibrations": 4.437}, "cations": {"Al": {"anions_around": 4.192, "median_bond_angstrom": 1.821}, "Ta": {"anions_around": 5.235, "median_bond_angstrom": 1.99}}, "largest_force_left_ev_angstrom": 0.029, "structure_from_learned_potential": {"lattice_angstrom": [[11.544, 0.0, 0.0], [0.0, 11.544, 0.0], [0.0, 0.0, 11.544]], "sites_fractional": [["Ta", 0.155, 0.1215, 0.7327], ["Al", 0.9063, 0.4964, 0.2298], ["Al", 0.5464, 0.4533, 0.5171], ["Al", 0.8403, 0.299, 0.4008], ["Al", 0.376, 0.6513, 0.5725], ["O", 0.0942, 0.1291, 0.3475], ["O", 0.8488, 0.1704, 0.3282], ["N", 0.2581, 0.7747, 0.5694], ["Ta", 0.5792, 0.1004, 0.9933], ["O", 0.2187, 0.3341, 0.4919], ["O", 0.6299, 0.4233, 0.6436], ["N", 0.4216, 0.4085, 0.2537], ["Al", 0.7604, 0.5634, 0.413], ["O", 0.8836, 0.9431, 0.7147], ["O", 0.5263, 0.1909, 0.6538], ["O", 0.622, 0.0724, 0.4692], ["O", 0.2057, 0.9147, 0.2366], ["O", 0.8454, 0.9161, 0.4606], ["O", 0.2067, 0.1075, 0.1451], ["Al", 0.9635, 0.0993, 0.2706], ["O", 0.7515, 0.1191, 0.9561], ["Ta", 0.1961, 0.4347, 0.6624], ["Al", 0.1352, 0.6333, 0.2547], ["Al", 0.102, 0.2326, 0.4645], ["O", 0.9871, 0.3332, 0.4509], ["O", 0.5053, 0.0915, 0.8529], ["Ta", 0.4278, 0.5878, 0.307], ["N", 0.0533, 0.7013, 0.1294], ["O", 0.395, 0.5004, 0.4866], ["Al", 0.3019, 0.5722, 0.0399], ["O", 0.6853, 0.0247, 0.1393], ["Ta", 0.8537, 0.8276, 0.6097], ["Al", 0.1219, 0.7055, 0.5213], ["O", 0.3046, 0.0391, 0.6924], ["O", 0.8387, 0.5063, 0.7544], ["N", 0.3185, 0.4114, 0.007], ["N", 0.9615, 0.1345, 0.1054], ["Ta", 0.461, 0.3764, 0.0928], ["N", 0.2427, 0.2808, 0.7284], ["Ta", 0.293, 0.8273, 0.3833], ["O", 0.1884, 0.628, 0.9508], ["Al", 0.0409, 0.6585, 0.9726], ["N", 0.6363, 0.7848, 0.0875], ["Al", 0.4532, 0.5421, 0.7908], ["Al", 0.9618, 0.2919, 0.0647], ["N", 0.0132, 0.1125, 0.8435], ["O", 0.7696, 0.7293, 0.7169], ["O", 0.6819, 0.8831, 0.3144], ["N", 0.503, 0.6565, 0.6831], ["Ta", 0.3689, 0.3238, 0.3928], ["Al", 0.9931, 0.4867, 0.4638], ["O", 0.613, 0.8563, 0.8469], ["O", 0.4021, 0.6155, 0.921], ["N", 0.8829, 0.3224, 0.9352], ["O", 0.5806, 0.4799, 0.0431], ["O", 0.0891, 0.1513, 0.5917], ["Al", 0.6153, 0.2071, 0.5238], ["Ta", 0.5853, 0.7993, 0.6986], ["O", 0.281, 0.9824, 0.4254], ["O", 0.9088, 0.313, 0.7067], ["N", 0.9238, 0.9326, 0.2254], ["O", 0.2375, 0.1507, 0.903], ["O", 0.8242, 0.6922, 0.3665], ["N", 0.5132, 0.3072, 0.4593], ["O", 0.4866, 0.9215, 0.6614], ["Ta", 0.9944, 0.9079, 0.8492], ["O", 0.4309, 0.8634, 0.2652], ["O", 0.6132, 0.5517, 0.4287], ["Al", 0.6887, 0.948, 0.4525], ["Al", 0.7115, 0.8139, 0.9494], ["Al", 0.7927, 0.4067, 0.6378], ["N", 0.081, 0.9329, 0.0069], ["O", 0.9734, 0.3813, 0.1751], ["N", 0.843, 0.9041, 0.9579], ["O", 0.4885, 0.9853, 0.0686], ["O", 0.6787, 0.8413, 0.5625], ["O", 0.0236, 0.5441, 0.3228], ["Al", 0.8501, 0.6389, 0.8288], ["Ta", 0.119, 0.1027, 0.0145], ["Al", 0.262, 0.8843, 0.6876], ["Ta", 0.6655, 0.6143, 0.0879], ["O", 0.988, 0.7507, 0.5772], ["N", 0.1095, 0.4346, 0.8073], ["O", 0.7044, 0.2491, 0.7791], ["Ta", 0.8354, 0.0178, 0.0739], ["N", 0.1431, 0.7432, 0.3677], ["N", 0.5219, 0.2306, 0.0659], ["O", 0.1056, 0.5445, 0.5525], ["O", 0.1049, 0.284, 0.0058], ["O", 0.8041, 0.5801, 0.1532], ["N", 0.4115, 0.7067, 0.4206], ["Al", 0.2338, 0.0662, 0.2981], ["Al", 0.9474, 0.4333, 0.8371], ["Al", 0.4566, 0.0653, 0.71], ["Ta", 0.8572, 0.2091, 0.8276], ["N", 0.9839, 0.7465, 0.8451], ["O", 0.8073, 0.4363, 0.3311], ["O", 0.2975, 0.8115, 0.811], ["O", 0.1211, 0.943, 0.7342], ["N", 0.292, 0.6084, 0.2004], ["N", 0.3008, 0.5541, 0.7125], ["O", 0.7342, 0.6614, 0.9332], ["Al", 0.8338, 0.8352, 0.3253], ["Al", 0.2808, 0.6702, 0.8353], ["O", 0.7527, 0.2862, 0.5257], ["O", 0.9415, 0.5515, 0.9386], ["Al", 0.5741, 0.3117, 0.7409], ["Ta", 0.2188, 0.3292, 0.8957], ["Ta", 0.5642, 0.8954, 0.1861], ["Ta", 0.0708, 0.8611, 0.1613], ["O", 0.4827, 0.3987, 0.8182], ["O", 0.8533, 0.5108, 0.5293], ["O", 0.3267, 0.185, 0.3299], ["O", 0.5549, 0.625, 0.2147]]}, "structure_after_r2scan": {"lattice_angstrom": [[11.354, -0.222, -0.018], [-0.222, 11.743, 0.014], [-0.018, 0.014, 11.486]], "sites_fractional": [["Ta", 0.1548, 0.1202, 0.7324], ["Al", 0.9032, 0.4938, 0.2236], ["Al", 0.5464, 0.4519, 0.5151], ["Al", 0.8359, 0.298, 0.3953], ["Al", 0.3753, 0.6516, 0.5757], ["O", 0.0915, 0.1248, 0.3509], ["O", 0.8456, 0.1711, 0.3235], ["N", 0.2616, 0.7748, 0.5746], ["Ta", 0.5765, 0.1006, 0.9964], ["O", 0.2146, 0.336, 0.4885], ["O", 0.6304, 0.4227, 0.6418], ["N", 0.4221, 0.4096, 0.2532], ["Al", 0.7639, 0.5639, 0.4119], ["O", 0.8845, 0.9321, 0.7116], ["O", 0.5254, 0.1905, 0.6542], ["O", 0.6208, 0.073, 0.4705], ["O", 0.2026, 0.9138, 0.2428], ["O", 0.8479, 0.9232, 0.4598], ["O", 0.2117, 0.1026, 0.1497], ["Al", 0.959, 0.0959, 0.2718], ["O", 0.7533, 0.1178, 0.9548], ["Ta", 0.1969, 0.4333, 0.6621], ["Al", 0.1346, 0.6378, 0.2539], ["Al", 0.0973, 0.2322, 0.4635], ["O", 0.9854, 0.3323, 0.4453], ["O", 0.5059, 0.0869, 0.8537], ["Ta", 0.4248, 0.5857, 0.3107], ["N", 0.0534, 0.7083, 0.1291], ["O", 0.3945, 0.4968, 0.4834], ["Al", 0.3032, 0.5701, 0.0419], ["O", 0.6835, 0.0263, 0.1391], ["Ta", 0.8529, 0.8216, 0.6014], ["Al", 0.123, 0.7018, 0.5257], ["O", 0.3056, 0.0414, 0.6933], ["O", 0.8396, 0.506, 0.7529], ["N", 0.3216, 0.414, 0.0096], ["N", 0.9652, 0.1341, 0.1067], ["Ta", 0.4642, 0.3746, 0.0936], ["N", 0.2489, 0.2874, 0.7249], ["Ta", 0.2954, 0.8259, 0.3887], ["O", 0.1892, 0.6255, 0.9526], ["Al", 0.0418, 0.6606, 0.9738], ["N", 0.6349, 0.7853, 0.0865], ["Al", 0.4544, 0.5423, 0.7922], ["Al", 0.9664, 0.2876, 0.0642], ["N", 0.0123, 0.1144, 0.8384], ["O", 0.7656, 0.7244, 0.7105], ["O", 0.6799, 0.8858, 0.3147], ["N", 0.5053, 0.6562, 0.6841], ["Ta", 0.3663, 0.324, 0.3924], ["Al", 0.9956, 0.4831, 0.4589], ["O", 0.6157, 0.8571, 0.8439], ["O", 0.4063, 0.6162, 0.9223], ["N", 0.8896, 0.3199, 0.9333], ["O", 0.5893, 0.4773, 0.0444], ["O", 0.0873, 0.1529, 0.5917], ["Al", 0.6107, 0.2068, 0.5216], ["Ta", 0.5838, 0.8006, 0.6966], ["O", 0.2863, 0.9796, 0.43], ["O", 0.9069, 0.3155, 0.7022], ["N", 0.9219, 0.9338, 0.2236], ["O", 0.2411, 0.1549, 0.8997], ["O", 0.8224, 0.7018, 0.3835], ["N", 0.5123, 0.3074, 0.4588], ["O", 0.4805, 0.9191, 0.6631], ["Ta", 0.9936, 0.9046, 0.8477], ["O", 0.428, 0.8564, 0.2643], ["O", 0.6144, 0.5507, 0.4263], ["Al", 0.69, 0.9536, 0.4521], ["Al", 0.7108, 0.8128, 0.9477], ["Al", 0.7933, 0.4069, 0.6349], ["N", 0.0861, 0.9378, 0.0041], ["O", 0.9723, 0.3858, 0.1664], ["N", 0.8437, 0.9055, 0.9578], ["O", 0.4836, 0.9824, 0.0692], ["O", 0.675, 0.8456, 0.5596], ["O", 0.0201, 0.5449, 0.3187], ["Al", 0.8474, 0.6379, 0.8264], ["Ta", 0.1262, 0.1048, 0.0174], ["Al", 0.2668, 0.8861, 0.6913], ["Ta", 0.6657, 0.6168, 0.0898], ["O", 0.9904, 0.7491, 0.5804], ["N", 0.1105, 0.4304, 0.8094], ["O", 0.6999, 0.2536, 0.7862], ["Ta", 0.8348, 0.019, 0.0705], ["N", 0.1461, 0.7389, 0.3721], ["N", 0.5159, 0.2284, 0.0653], ["O", 0.107, 0.5429, 0.5511], ["O", 0.1118, 0.2804, 0.0089], ["O", 0.8054, 0.5906, 0.1616], ["N", 0.4114, 0.7035, 0.4241], ["Al", 0.2331, 0.0618, 0.3064], ["Al", 0.9473, 0.4374, 0.8406], ["Al", 0.4596, 0.0626, 0.7095], ["Ta", 0.8562, 0.212, 0.8231], ["N", 0.9822, 0.7469, 0.848], ["O", 0.8035, 0.4346, 0.3274], ["O", 0.2944, 0.8117, 0.8161], ["O", 0.1224, 0.9446, 0.7361], ["N", 0.29, 0.6058, 0.2022], ["N", 0.3016, 0.5564, 0.7129], ["O", 0.7332, 0.6639, 0.9331], ["Al", 0.8314, 0.8387, 0.327], ["Al", 0.2844, 0.6711, 0.8374], ["O", 0.7509, 0.2861, 0.5232], ["O", 0.9392, 0.5534, 0.9396], ["Al", 0.571, 0.3133, 0.7411], ["Ta", 0.2228, 0.3312, 0.893], ["Ta", 0.5628, 0.8934, 0.1831], ["Ta", 0.0697, 0.8659, 0.1567], ["O", 0.4809, 0.4006, 0.8175], ["O", 0.8564, 0.5076, 0.5255], ["O", 0.3246, 0.1842, 0.3342], ["O", 0.5518, 0.6257, 0.2132]]}, "run_times": ["r²SCAN and HSE06 on the channel's crystal in our DFT code (8 atoms): 26 s on 16 vCPUs (Intel Xeon).", "melt, quench and vibrations of the glass with PET-MAD, 6 runs (114 atoms): 4,423 to 4,719 s each on 4 vCPUs (AMD EPYC).", "r²SCAN relaxation of the glass in our DFT code, 6 runs (114 atoms): 211 to 469 s each on 16 vCPUs (AMD EPYC, Intel Xeon).", "levels of the glass in our DFT code, once with HSE06 and twice with dielectric-dependent PBE0, 6 runs (114 atoms): 229 to 441 s each on 16 vCPUs (AMD EPYC, Intel Xeon).", "melt and quench of the insulator on the channel with PET-MAD, 10 runs (229 atoms): 650 to 1,356 s each on 16 vCPUs (AMD EPYC, Intel Xeon).", "r²SCAN relaxation of the stack in our DFT code, 10 runs (229 atoms): 103 to 203 s each on 16 vCPUs (AMD EPYC, Intel Xeon)."]}